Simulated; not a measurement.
{"formula": "La6Bi3As2Te", "space_group": "C2/m", "property": "Bader charges", "method": {"name": "r²SCAN+rVV10, with Bader's analysis of the density", "program": "our DFT code", "known_error": "In our tests on over 100 crystals, our DFT code's and VASP's mean charges of an element differed by 0.01 e in the median, and by about 0.3 e at most, in perchlorates, where our DFT code's match a calculation with all the electrons."}, "notes": ["A Bader charge is not an oxidation state: in a salt it's usually smaller, and in an alloy it also counts how the atoms share the space.", "Our own script averages the atoms' charges, and gives any maximum of the density on a bond between two like atoms of a non-metal or metalloid to those atoms.", "Electrons between the atoms, as in an electride, count as an atom's unless the density has a maximum there.", "The values leave out spin–orbit coupling."], "structure": {"cell": {"a": 19.846, "b": 4.547, "c": 9.143, "beta": 103.24}, "sites": [["La", "4i", 0.1697, 0, 0.5995], ["La", "4i", 0.1714, 0, 0.073], ["La", "4i", 0.4929, 0, 0.2434], ["Bi", "2a", 0, 0, 0], ["Bi", "4i", 0.3369, 0, 0.6669], ["As", "4i", 0.3325, 0, 0.1662], ["Te", "2c", 0, 0, 0.5]], "relaxed_in": "r²SCAN+rVV10", "starting_structure": "a calculated one from the Alexandria database"}, "values": {"mean_charges_e": {"La": 1.58, "Bi": -1.55, "As": -1.76, "Te": -1.35}, "mean_basin_volumes_Å3": {"La": 24.4, "Bi": 45.5, "As": 38.1, "Te": 42.4}}, "ground_state": {"method": "r²SCAN+rVV10", "program": "our DFT code", "energy_above_hull_meV_per_atom": 26, "magnetic_order": "none"}, "run_times": {"this_property": ["Our DFT code, r²SCAN+rVV10 single point with Bader charges (12 atoms, 240 k-points): 27 s on 16 vCPUs (AMD EPYC)."]}}